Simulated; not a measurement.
{"formula": "BaSr4Ti5O15", "space_group": "P4/mmm", "property": "Bader charges", "method": {"name": "r²SCAN, with Bader's analysis of the density", "program": "our DFT code", "known_error": "In our tests on over 100 crystals, our DFT code's and VASP's mean charges of an element differed by 0.01 e in the median, and by about 0.3 e at most, in perchlorates, where our DFT code's match a calculation with all the electrons."}, "notes": ["A Bader charge is not an oxidation state: in a salt it's usually smaller, and in an alloy it also counts how the atoms share the space.", "Our own script averages the atoms' charges, and gives any maximum of the density on a bond between two like atoms of a non-metal or metalloid to those atoms.", "The remaining notes are on the crystal's structure and ground state.", "The gap in r²SCAN is typically 20 to 30% too narrow, by our tests."], "structure": {"cell": {"a": 3.925, "c": 19.623}, "sites": [["Ba", "1a", 0, 0, 0], ["Sr", "2g", 0, 0, 0.2023], ["Sr", "2g", 0, 0, 0.4007], ["Ti", "1d", 0.5, 0.5, 0.5], ["Ti", "2h", 0.5, 0.5, 0.1033], ["Ti", "2h", 0.5, 0.5, 0.3015], ["O", "1c", 0.5, 0.5, 0], ["O", "2e", 0, 0.5, 0.5], ["O", "2h", 0.5, 0.5, 0.2022], ["O", "2h", 0.5, 0.5, 0.4007], ["O", "4i", 0, 0.5, 0.1046], ["O", "4i", 0, 0.5, 0.3015]], "relaxed_in": "r²SCAN", "starting_structure": "a calculated one from the Materials Project"}, "values": {"mean_charges_e": {"Ba": 1.56, "Sr": 1.63, "Ti": 2.34, "O": -1.32}, "mean_basin_volumes_Å3": {"Ba": 20.0, "Sr": 15.5, "Ti": 6.7, "O": 12.4}}, "ground_state": {"method": "r²SCAN", "program": "our DFT code", "energy_above_hull_meV_per_atom": 3, "magnetic_order": "none"}, "run_times": {"this_property": ["Our DFT code, r²SCAN single point with Bader charges (25 atoms, 128 k-points): 29 s on 4 vCPUs (AMD EPYC)."]}}